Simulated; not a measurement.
{"formula": "Ba5Si4", "space_group": "C2/m", "property": "optical response and colour of a metal", "method": {"name": "r²SCAN", "program": "dft", "known_error": "In our tests on 21 metals, its reflectance near 633 nm missed the measured one by 4 percentage points in the median, but by 19 to 28 in copper, TiN and AuAl₂, and in an earlier test by 38 in VN."}, "notes": ["The spectrum is that of independent particles, without local fields or spin–orbit coupling. The free electrons' damping isn't calculated, but taken as 0.1 eV. The transitions between bands are smeared by 0.1 eV, and their lifetimes, which would smooth peaks and dips, are left out.", "A reflectance is a flat surface's at normal incidence, and the colour is that of its mirror reflection in daylight. They and ε are means over polarisations. The film is free-standing and has that mean ε, and the sunlight is AM1.5G. The sphere is far smaller than the wavelength, and a value for a range is a mean over photon energy. The dip is the lowest clear local minimum from 390 to 750 nm, and its place is only rough."], "caution": "Some of these results are doubtful; see the notes after them.", "structure": {"cell": {"a": 11.869, "b": 5.114, "c": 10.928, "beta": 114.25}, "sites": [["Ba", "2a", 0, 0, 0], ["Ba", "4i", 0.107, 0, 0.4049], ["Ba", "4i", 0.2451, 0, 0.8242], ["Si", "4i", 0.4072, 0, 0.3895], ["Si", "4i", 0.4493, 0, 0.1868]], "relaxed_in": "r²SCAN", "starting_structure": "a calculated one from the Alexandria database"}, "values": {"unscreened_plasma_energy_of_free_electrons_eV": null, "polarisation_of_plasmon_and_onset": "none, as they are those of the mean ε", "lowest_plasmon_eV": null, "interband_onset_eV": null, "reflectance_percent": {"450 nm": 40, "550 nm": 42, "633 nm": 41, "650 nm": 41}, "permittivity_at_633_nm": {"ε1": 6.3, "ε2": 13}, "dip_in_reflectance": {"wavelength_nm": 470, "reflectance_percent": 39}, "interband_ε2": {"0.5 eV": 19, "0.75 eV": 16, "1 eV": 12, "1.25 eV": 15, "1.5 eV": 14, "2 eV": 13, "3 eV": 11, "5 eV": 6.2}, "colour_CIELAB": {"L*": 70, "a*": -1, "b*": 2, "C*": 3}, "sunlight_absorbed_by_an_opaque_piece_percent": 58, "daylight_through_a_10_nm_film_percent": 35, "width_of_hyperbolic_range_eV": 0.0, "absorption_of_a_small_sphere_in_water_um2_per_um3": {"400 to 700 nm": 15, "700 to 1350 nm": 5.2}, "mean_interband_ε2_from_800_to_2500_nm": 15}, "ground_state": {"method": "r²SCAN", "program": "dft", "energy_above_hull_meV_per_atom": 32, "magnetic_order": "none"}, "notes_on_the_results": {"notes": ["In this method it is a semimetal, whose few free carriers depend on how the Fermi level is smeared. Their plasma energy comes out about 1.0 eV (1.1 at 10° from c, 1.0 along b and 0.9 nearly perpendicular to the bc plane), which is too rough to count as a value, and the plasmon gets none either.", "The mean ε₂ of the transitions between bands is already over 1 at 0.3 eV, the lowest energy that is looked at, so no onset is given.", "At 633 nm, by axis, ε is 3.7 + 18i at 10° from c, 6.7 + 12i nearly perpendicular to the bc plane and 8.4 + 9.9i along b. Depending on the polarisation, the reflectance runs from 36 to 49%, a contrast of 13 points.", "The absorption of a small sphere of it in water has no strong, clear peak between 0.5 and 5 eV, but rises to 81 μm² per μm³ by 5 eV. The sphere's plasmon needs ε₁ near −3.5 and a small ε₂.", "From 4.17 eV to 4.99 eV, ε₁ is negative for one polarisation and positive for another, and that is the widest of several such stretches. But to count as hyperbolic it has to be larger in size than ε₂ in both, and no such range is 0.05 eV wide. Within that stretch it comes nearest at 4.52 eV, where ε is −2.7 + 6.6i nearly perpendicular to the ab plane and 0.64 + 7.3i along b."]}, "run_times": {"this_property": ["r²SCAN single point with independent-particle optics (9 atoms, 240 k-points, 140 bands, k·p interpolation between the k-points): 44 s on 16 vCPUs (AMD EPYC)."]}}